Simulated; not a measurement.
{"formula": "Li2Sr3Zn2P4", "space_group": "P-3m1", "property": "electric field gradients and quadrupole couplings", "method": {"name": "r²SCAN", "program": "dft", "known_error": "In our tests on 74 crystals, 83 quadrupole couplings of various elements lay typically 10% from the measured ones, and within 25% four times in five, though small ones can be far off."}, "notes": ["The gradients are for atoms at rest. Vzz is the tensor's principal value of largest size. A coupling is the size of eQVzz/h, for the isotope's tabulated quadrupole moment Q (Stone, IAEA, INDC(NDS)-0833, 2021). A site's number counts its element's sites in the structure's order."], "values": {"sites": {"Li": {"Vzz_1e21_V_per_m2": 0.41, "asymmetry": 0.0, "isotope": "7Li", "quadrupole_coupling_size_MHz": 0.396, "highest_NQR_line_MHz": 0.198}, "Sr1": {"Vzz_1e21_V_per_m2": -2.85, "asymmetry": 0.0, "isotope": "87Sr", "quadrupole_coupling_size_MHz": 21.0, "highest_NQR_line_MHz": 3.5}, "Sr2": {"Vzz_1e21_V_per_m2": -1.74, "asymmetry": 0.0, "isotope": "87Sr", "quadrupole_coupling_size_MHz": 12.9, "highest_NQR_line_MHz": 2.14}, "Zn": {"Vzz_1e21_V_per_m2": -0.83, "asymmetry": 0.0, "Vzz_axis": "along c (towards a neighbouring P)", "isotope": "67Zn", "quadrupole_coupling_size_MHz": 2.45, "highest_NQR_line_MHz": 0.736}, "P1": {"Vzz_1e21_V_per_m2": -2.21, "asymmetry": 0.0}, "P2": {"Vzz_1e21_V_per_m2": 2.15, "asymmetry": 0.0}}}, "structure": {"cell": {"a": 4.23, "c": 15.178}, "sites": [["Li", "2d", "1/3", "2/3", 0.1354], ["Sr", "1a", 0, 0, 0], ["Sr", "2c", 0, 0, 0.2711], ["Zn", "2d", "1/3", "2/3", 0.5599], ["P", "2d", "1/3", "2/3", 0.3966], ["P", "2d", "1/3", "2/3", 0.8647]], "relaxed_in": "r²SCAN", "starting_structure": "a calculated one, made by putting other elements into a structure from the Materials Project or the Crystallography Open Database and relaxing it with the learned potential PET-OMat"}, "ground_state": {"method": "r²SCAN", "program": "dft", "energy_above_hull_meV_per_atom": 20, "magnetic_order": "none"}, "notes_on_the_results": {"notes": ["The remaining notes are on the crystal's structure and ground state.", "At its size, the gap in r²SCAN is typically 20 to 40% too narrow, by our tests, and can be under half the real one."]}, "run_times": {"this_property": ["r²SCAN single point with electric field gradients (11 atoms, 225 k-points): 8 s on 4 vCPUs (Intel Xeon)."]}}